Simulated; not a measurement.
{"material": "amorphous Be₀.₈Ca₀.₂O₁ on 4H-SiC", "family": "amorphous insulators on GaN and silicon carbide", "design": {"channel": "4H-SiC", "host": "Be", "guest": "Ca", "share": 0.2, "nitrogen": 0}, "what": "band alignment of amorphous Be₀.₈Ca₀.₂O₁ on 4H-SiC(0001)", "method": "The line-up is the mean of 10 stacks in r²SCAN, and the insulator's edges are the median of 6 vibrating cells in dielectric-dependent PBE0. All were quenched with the learned potential PET-MAD. The channel's edges are HSE06's, with spin–orbit coupling. The code is our DFT code, but for the channel's lattice and spin–orbit shift and the permittivity, which are VASP's. The interfaces are abrupt, with no interlayer. A stack has a gap if r²SCAN gives it over 0.3 eV at its one k-point. The others are averaged in, and the barriers are unsound if they are the majority. The optical permittivity is from r²SCAN in VASP.", "check_against_measurements": {"summary": "Barriers for holes were compared with 18 photoemission values from three groups, mostly of simple oxides on GaN. A change of insulator within one group's values was 0.63 eV off, against 1.03 eV for predicting no change, but among the metal oxides alone it was hardly better than predicting no change. Barriers for electrons failed the same check (1.6 eV off, no better than no change), and oxynitrides, the interface's own dipole and the other properties are unchecked.", "properties": {"barrier for holes": {"bar": "missed, with an error in a change of 0.63 eV, where 0.5 was allowed and predicting no change gives 1.03", "least_change_taken_as_resolved": "0.65 eV"}}, "failed": {"barrier for electrons": "an error in a change of 1.63 eV, against a bar of 0.50 and 1.60 for predicting no change"}}, "known_limit": "Against 12 measured cases on GaN and SiC, ten of this method's conduction edges were within about 0.8 eV, as often high as low. MgO's was about 3 eV too low, and that of an oxide of Al and Ti 1.5 eV too high. So a change in the barrier for electrons between insulators was no better than predicting none.", "caveats": ["By our own rule, a cell is partly crystallised if its cations' strongest Bragg peak is over half a perfect crystal's. Glassy ones have 0.15 to 0.4 of it, and some lie between.", "The hybrid's gaps of these glasses can miss those of real films by about 2 eV either way. Silica's is 9.9 eV against a measured 8.9 (Afanas'ev and Stesmans, 2000), and MgO's barriers on GaN are 2.3 eV for holes and 0.1 for electrons, against a measured 1.2 and 2.8 (Supardan and colleagues, 2019)."], "percent_of_stacks_with_a_gap": 100.0, "channel_gap_ev": 3.137, "values": {"electron_barrier_ev": 1.328, "hole_barrier_ev": 2.664, "insulator_gap_ev": 7.129, "density_g_cm3": 2.581, "optical_permittivity": 2.789}, "standard_errors_of_sampling": {"electron_barrier_ev": 0.166, "hole_barrier_ev": 0.174, "insulator_gap_ev": 0.082, "density_g_cm3": 0.023, "optical_permittivity": 0.016}, "partly_crystallised_but_counted_with_the_rest": {"stacks": "0 of 10", "cells_of_the_glass": "0 of 6"}, "definitions": "The barrier for holes is the channel's valence edge less the insulator's, and that for electrons is the insulator's conduction edge less the channel's. By our own rule, the glass's valence edge passes over one filled level for every 20 anions, which in oxides usually puts it 0.2 to 0.7 eV under the highest, and with nitrogen can put it further. Its conduction edge passes over up to as many empty levels that are spread over fewer than ten atoms.", "run_times": ["r²SCAN and HSE06 on the channel's crystal in our DFT code (8 atoms): 8 s on 16 vCPUs (Intel Xeon).", "melt, quench and vibrations of the glass with PET-MAD, 6 runs (140 atoms): 3,259 to 3,613 s each on 4 vCPUs (AMD EPYC).", "r²SCAN relaxation of the glass in our DFT code, 6 runs (140 atoms): 120 to 426 s each on 16 vCPUs (AMD EPYC, Intel Xeon).", "levels of the glass in our DFT code, once with HSE06 and twice with dielectric-dependent PBE0, 6 runs (140 atoms): 151 to 317 s each on 16 vCPUs (AMD EPYC, Intel Xeon).", "melt and quench of the insulator on the channel with PET-MAD, 10 runs (310 atoms): 1,096 to 2,112 s each on 16 vCPUs (AMD EPYC, Intel Xeon).", "r²SCAN relaxation of the stack in our DFT code, 10 runs (406 atoms): 136 to 424 s each on 16 vCPUs (AMD EPYC, Intel Xeon)."]}